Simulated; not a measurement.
{"formula": "RuIrPdPt", "space_group": "P4mm", "property": "surface energy and work function", "of": {"face": "(1 0 0)", "terminations": ["IrPt, with RuPd at 1.36 Å beneath it as cut", "RuPd, with IrPt at 1.36 Å beneath it as cut"]}, "method": {"name": "r²SCAN on a slab", "program": "dft", "known_error": "In our r²SCAN tests, work functions were 0.2 eV too low on average and up to 0.7 (37 faces of 16 crystals), and five elements' mean surface energies within 21% of measurement; compounds' are untested."}, "notes": ["The surface stress is rough: in our test on one face of a metal, it went from 0.8 to 1.9 N/m with the mesh and the thickness.", "The cut breaks 9.4 Ir–Pd (2.78 Å), 9.4 Pd–Pt (2.83 Å), 9.4 Ru–Ir (2.61 Å), 9.4 Ru–Pt (2.74 Å), 4.7 Ir–Ir (2.72 Å), 4.7 Pd–Pd (2.72 Å), 4.7 Pt–Pt (2.72 Å) and 4.7 Ru–Ru (2.72 Å) bonds per nm², for the two new faces together.", "The slab's two sides differ, so its energy and stress are their means, and any pair of numbers is in the order of the terminations.", "The slab is bare and stoichiometric. A learned potential (PET-OMat) chose its cut and starting positions, from which r²SCAN relaxed it, with its middle held. A reconstruction may have been missed, and no other thickness was tried.", "The values leave out spin–orbit coupling."], "structure": {"cell": {"a": 2.722, "c": 7.804}, "sites": [["Ru", "1a", 0, 0, 0], ["Ir", "1b", 0.5, 0.5, 0.2267], ["Pd", "1a", 0, 0, 0.4844], ["Pt", "1b", 0.5, 0.5, 0.75]], "relaxed_in": "r²SCAN", "starting_structure": "a calculated one from the Alexandria database", "slab": {"atoms": 24, "thickness_A": 16.3, "surface_cell": {"a": 2.72, "b": 7.8, "gamma": 90.0}}}, "values": {"mean_surface_energy_J_per_m2": 2.64, "work_function_eV": [4.91, 4.54], "mean_tensile_surface_stress_averaged_over_directions_N_per_m": 2.3, "outer_atoms_move_out_from_slab_middle_A": [{"Ir": -0.15, "Pt": -0.09}, {"Ru": -0.17, "Pd": -0.06}]}, "ground_state": {"method": "r²SCAN", "program": "dft", "energy_above_hull_meV_per_atom": 17, "magnetic_order": "none"}, "notes_on_the_results": {"notes": ["Another cut of this face gives 2.61 J/m²."]}, "run_times": {"this_property": ["The learned potential PET-OMat, first guess at the structure, which DFT may not use (4 atoms): 13 s on 4 vCPUs (AMD EPYC).", "The learned potential PET-OMat, screening and relaxations of candidate slabs, 3 runs (at most 112 atoms): from 30 s (1 face) to 1.9 min (14 faces) on 16 vCPUs, summing to 3.2 min.", "r²SCAN relaxation in a fixed cell (8 atoms, 196 k-points, cell with vacuum, 4 steps): 41 s on 4 vCPUs (Intel Xeon).", "r²SCAN relaxation in a fixed cell, 4 runs (cell with vacuum): from 37 s (24 atoms, 70 k-points, 5 steps) to 4.5 min (48 atoms, 42 k-points, 5 steps) on 16 vCPUs, summing to 7.3 min.", "r²SCAN single point, 6 runs: from 53 s (4 atoms, 3,600 k-points) to 3.0 min (8 atoms, 2,080 k-points) on 4 vCPUs (Intel Xeon), summing to 11 min.", "r²SCAN single point, 4 runs (cell with vacuum): from 51 s (24 atoms, 140 k-points) to 3.2 min (48 atoms, 80 k-points) on 16 vCPUs, summing to 6.8 min.", "Together these used 5.4 vCPU-hours.", "These runs were for 5 cuts of its faces together."]}}